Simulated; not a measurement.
{"material": "amorphous W₇₀B₁₇Si₁₃", "nominal_atomic_percent": {"B": 17.0, "Si": 13.0, "W": 70.0}, "how_its_cells_were_made": "The learned potential PET-MAD-S 1.6 cooled 6 melts of about 100 atoms (starting temperature 4500 K) at 120 K/ps, with its pressure corrected to DFT's, to 45% of their starting temperature, and then to 300 K in a few ps. VASP, in r²SCAN at one k-point, without spin, then relaxed each glass's atoms and volume at 0 K. So fast a quench leaves more disorder than a real glass has, and the composition may really crystallise or unmix.", "cell": "Number 5 of 6. One cell's values scatter about the glass's.", "atoms_in_the_cell": {"B": 16, "Si": 13, "W": 68}, "structure": {"method": "A learned potential's quench, relaxed in r²SCAN by VASP.", "cubic_cell_side_angstrom": 11.127, "positions_angstrom": {"B": [[5.73, 8.57, 5.95], [4.59, 7.44, 8.19], [8.96, 1.83, 1.36], [10.54, 5.88, 2.98], [9.99, 5.53, 9.58], [8.74, 8.72, 8.06], [2.78, 6.17, 2.33], [4.25, 7.64, 6.34], [8.77, 2.36, 8.26], [8.68, 10.78, 5.62], [8.84, 5.7, 8.15], [9.83, 2.51, 4.3], [5.85, 11.12, 7.59], [2.87, 4.35, 5.5], [8.69, 6.23, 6.28], [1.05, 9.38, 10.65]], "Si": [[3.64, 0.81, 1.36], [9.32, 8.37, 0.48], [6.34, 5.58, 0.01], [7.16, 10.05, 2.33], [1.27, 5.45, 8.93], [1.0, 2.49, 9.25], [5.99, 5.65, 3.4], [0.64, 9.63, 4.27], [1.82, 3.93, 10.9], [2.77, 0.68, 8.46], [5.77, 2.79, 2.67], [6.26, 2.06, 5.12], [4.3, 3.67, 8.62]], "W": [[1.88, 8.07, 6.16], [3.7, 2.82, 4.11], [1.12, 5.42, 6.38], [6.11, 5.72, 8.6], [6.45, 2.23, 8.07], [10.44, 3.19, 11.13], [8.12, 8.36, 5.91], [4.05, 9.63, 7.67], [0.93, 5.58, 1.19], [6.69, 0.99, 1.04], [10.73, 0.96, 7.92], [7.15, 7.57, 1.4], [3.51, 5.74, 7.35], [8.72, 1.91, 6.1], [5.09, 3.91, 6.24], [0.94, 2.75, 4.94], [3.79, 4.31, 1.75], [2.45, 2.82, 7.09], [10.41, 7.17, 7.75], [7.64, 3.95, 4.24], [10.06, 4.65, 5.15], [3.13, 10.26, 10.43], [9.15, 9.5, 3.76], [6.35, 6.35, 5.89], [8.44, 6.48, 3.52], [10.56, 3.93, 7.94], [10.88, 1.17, 2.51], [9.36, 5.79, 0.74], [5.52, 0.17, 9.72], [10.69, 7.28, 4.9], [4.24, 0.97, 6.14], [10.43, 9.54, 6.59], [3.74, 5.47, 10.4], [3.86, 9.46, 4.87], [1.44, 10.24, 1.59], [10.62, 0.53, 5.01], [7.72, 3.65, 1.34], [2.5, 7.67, 9.08], [9.95, 9.72, 9.61], [2.41, 7.82, 0.61], [2.42, 0.46, 3.66], [7.33, 9.78, 10.77], [0.06, 7.32, 10.36], [4.69, 6.91, 1.66], [9.38, 10.7, 1.25], [1.75, 2.61, 1.91], [8.12, 7.17, 9.75], [5.11, 8.08, 10.29], [2.31, 8.17, 3.24], [3.73, 6.22, 4.51], [5.81, 3.01, 10.52], [6.51, 8.73, 8.08], [8.57, 1.34, 10.27], [1.46, 4.94, 3.62], [6.54, 10.67, 5.55], [0.46, 0.51, 10.68], [6.1, 8.32, 3.76], [4.77, 9.63, 1.36], [3.27, 2.13, 10.42], [10.94, 8.0, 2.27], [8.11, 1.21, 3.46], [1.2, 9.77, 8.45], [10.12, 3.74, 2.53], [8.18, 4.14, 9.68], [8.16, 10.96, 7.95], [7.86, 4.23, 6.91], [5.24, 0.35, 3.35], [1.82, 11.02, 6.23]]}}, "density": {"method": "The volume that VASP's r²SCAN gave after the learned potential's quench.", "known_error": "Against 31 measured amorphous metals it was 3% high on average, and its root-mean-square error in a change was 9%.", "g_per_cm3": 15.7}, "resistivity": {"method": "Calculated by the Kubo–Greenwood formula, in r²SCAN without spin, by our plane-wave PAW DFT code, at 500 eV on a shifted 3×3×3 mesh. The formula's delta function is broadened to a half-width of 0.1 eV at 1/e of its height. The conductivity is averaged over the axes. The structure is VASP's relaxed one, with no thermal motion, so the temperature enters only by the Fermi function. Spin–orbit coupling, localisation beyond the cell, and a real sample's impurities, voids and surfaces are left out.", "known_error": "It narrowly missed our bar on 93 measured amorphous metals with under 40% of Mn, Fe and Co. It was about 10% low on average, and the root-mean-square error of the logarithm was 26% (32% among films), against 53% for one constant. By a split made afterwards, the 71 that are based on transition metals give 21% against 28%, with 83% of clearly different pairs in the right order, where our bar is 85%. All ten that measure over 300 µΩ cm came out at 0.4 to 0.7 of that. Only one of the 93 held nitrogen, and none was a boride or phosphide of an early transition metal.", "at_300_k_microohm_cm": 160.0, "at_other_broadenings_microohm_cm": {"0.05 eV": 172.0, "0.2 eV": 158.0, "0.4 eV": 159.0}, "notes_on_the_results": {"cautions": ["Among the checked alloys that were calculated at 100 to 200 µΩ cm, one constant did as well as this method (22%), so a small difference from another such alloy may not be real."]}}, "density_of_states": {"method": "Our sums over the same levels, in r²SCAN without spin, by our plane-wave PAW DFT code, each broadened by exp(−x²/s²) with s = 0.15 eV, and counting both spins.", "known_error": "It wasn't checked against measurements. A measured Sommerfeld coefficient is larger than the bare one, by the electrons' coupling to vibrations and spins.", "at_the_fermi_level_per_ev_and_atom": 0.49}, "run_times": ["r²SCAN ground state and Kubo–Greenwood sums in our DFT code (97 atoms): 147 s on 16 vCPUs (AMD EPYC)."]}